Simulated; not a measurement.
{"formula": "Y6ZnGe2S14", "space_group": "P3", "property": "surface energy and band edges", "of": {"face": "(0 1 -1 1)", "terminations": ["YS, with 2 S at 0.23 Å beneath it as cut", "S, with Y at 0.41 Å beneath it as cut"]}, "method": {"name": "r²SCAN on a slab", "program": "dft"}, "notes": ["The cut isn't flat, but goes round some atoms.", "The slab's two sides differ, so its energy and stress are their means, and any pair of numbers is in the order of the terminations.", "The slab is bare and stoichiometric. A learned potential (PET-OMat) chose its cut.", "The remaining notes are on the crystal's structure and ground state.", "The gap in r²SCAN is typically 20 to 30% too narrow, by our tests."], "caution": "Some of these results are doubtful; see the notes after them.", "structure": {"cell": {"a": 9.746, "c": 5.917}, "sites": [["Y", "3d", 0.1428, 0.3592, 0], ["Y", "3d", 0.3591, 0.2178, 0.5086], ["Zn", "1a", 0, 0, 0.2921], ["Ge", "1b", "1/3", "2/3", 0.4222], ["Ge", "1c", "2/3", "1/3", 0.9335], ["S", "1b", "1/3", "2/3", 0.7943], ["S", "1c", "2/3", "1/3", 0.3043], ["S", "3d", 0.1015, 0.251, 0.5592], ["S", "3d", 0.0963, 0.5727, 0.2647], ["S", "3d", 0.2483, 0.1457, 0.0785], ["S", "3d", 0.5227, 0.0965, 0.7744]], "relaxed_in": "r²SCAN", "starting_structure": "a calculated one from the Materials Project", "slab": {"atoms": 115, "thickness_A": 24.2, "surface_cell": {"a": 9.75, "b": 11.4, "gamma": 115.3}}}, "values": {"mean_surface_energy_J_per_m2": null, "ionisation_energy_eV": null, "electron_affinity_eV": null}, "ground_state": {"method": "r²SCAN", "program": "dft", "energy_above_hull_meV_per_atom": 11, "magnetic_order": "none"}, "notes_on_the_results": {"notes": ["As cut, the slab has an electric field inside, from a polar cut or from charge that passes between its sides, and it wasn't relaxed. Another termination of this face needn't have one. Such a field tilts a slab's levels, and makes its energy depend on its thickness. So its figures are unreliable, and none is given as a value.", "The cut breaks 13.9 Y–S (2.77 to 3.07 Å) bonds per nm², besides 3.0 Y–S (3.50 Å) contacts, for the two new faces together."], "on_the_method": {"known_error": "None applies, since it gives no value."}}, "run_times": {"this_property": ["The learned potential PET-OMat, first guess at the structure, which DFT may not use (23 atoms): 9 s on 4 vCPUs (Intel Xeon).", "The learned potential PET-OMat, screening and relaxations of candidate slabs, 5 runs (at most 128 atoms): from 72 s (1 face) to 6.0 min (13 faces) on 16 vCPUs (AMD EPYC), summing to 13 min.", "r²SCAN single point, 30 runs: from 7 s (46 atoms, 18 k-points) to 14 min (138 atoms, 30 k-points, cell with vacuum) on 16 vCPUs (AMD EPYC), summing to 77 min.", "r²SCAN single point, 5 runs (23 atoms): from 18 s (36 k-points) to 38 s (42 k-points) on 4 vCPUs, summing to 2.2 min.", "r²SCAN relaxation in a fixed cell, 4 runs (cell with vacuum): from 33 s (46 atoms, 6 k-points, 7 steps) to 2.7 min (138 atoms, 4 k-points, 7 steps) on 16 vCPUs (AMD EPYC), summing to 5.5 min.", "r²SCAN single point with band energies, 2 runs (cell with vacuum): 1.9 min (69 atoms, 12 k-points, bands at 22 k-points) and 4.8 min (138 atoms, 6 k-points, bands at 14 k-points) on 16 vCPUs (AMD EPYC).", "r²SCAN single point with band energies, 2 runs (23 atoms, bands at 1 k-point): 12 s (18 k-points) and 13 s (24 k-points) on 4 vCPUs (AMD EPYC).", "HSE06 single point with band energies (23 atoms, 24 k-points, bands at 3 k-points): 77 s on 16 vCPUs (AMD EPYC).", "HSE06 single point, 2 runs (cell with vacuum): 1.7 min (46 atoms, 6 k-points) and 4.0 min (92 atoms, 4 k-points) on 16 vCPUs (AMD EPYC).", "Together these used 30 vCPU-hours.", "These runs were for 9 cuts of its faces together."]}}